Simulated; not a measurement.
{"step": "AlF3* → AlF2* + F*", "face": "RuAl(100)", "about": "Part of a network of reactions for the thermal atomic layer deposition of RuAl on itself. The slab was cut from the crystal at rev-vdW-DF2's lattice (a = 2.993 Å), and is 8.8 Å thick, with its lowest 57% of atoms held and Al outermost. In rev-vdW-DF2 it had the lowest surface energy of 8 endings of 5 low-index faces that aren't polar, each in its smallest cell, at chemical potentials midway between those of the film's equilibria with its two neighbouring solids. In rev-vdW-DF2's tests of this slab with Cl, CO and an adatom, a finer k-mesh than the energies' moved an energy of adsorption by up to 0.02 eV (0.9%), a wider cell (where the site was the same) by 0.02 eV (0.9%), and more held layers by 0.02 eV (1.2%), where the percentages are of those energies' mean size.", "method": "Plane-wave PAW DFT in our DFT code. rev-vdW-DF2 made the structures and vibrations, from starts that learned potentials proposed, and r²SCAN+rVV10, optB88-vdW and RPBE are single points on those structures. optB88-vdW is close kin to rev-vdW-DF2, so their agreement shows little, and RPBE has no dispersion, so it binds large fragments too weakly. A star marks what is adsorbed. Each fragment is alone in its cell on a clean face, where a film that grows is crowded and rough. Energies are electronic, with no zero-point energy unless they say so. The slab is Al48Ru36, with its lowest 48 atoms held, in a cell of 1.07 nm² by 25 Å, with a dipole correction. Its k-mesh is 2×2 shifted for structures and 3×3 for energies, which are extrapolated from a Gaussian smearing of 0.2 eV. Each energy had a search for lower electronic states. rev-vdW-DF2's also tested for a magnet, and the other methods have spin only where it found one. Wavenumbers are with the slab held still, so by the reduced mass the stretch of a bond to one of its atoms is too low, by up to about half where that atom is much the lighter. Reactants and products are each at their lowest found, and apart, from runs that aren't among those timed here. Free molecules and solids were relaxed in rev-vdW-DF2 too, in cells and meshes of their own, and each method has one cutoff for them and the slab. Atoms count as bonded within 1.22 times the sum of their covalent radii plus 0.1 Å, and hollows of different stacking aren't told apart.", "search": "The learned potential PET-MAD began 18 scans and 40 guesses with the bonds half made, and refined the lowest, which it also tried at 24 other places. Another learned potential climbed from 32 copies of the lowest tops. DFT tried 3 of the lowest paths, and a lower one may exist. Moves between sites and conformers are taken to be faster than the step. One calculator jumped between all these structures, which is the likely cause of any warning on its trajectory's energy.", "known_errors": ["Against 15 barriers of small molecules on Ru, Rh, Ir and NiAl, derived from measurements (three are those of functionals that match molecular beams, one of them RPBE), the mean absolute error was 0.41 eV (46% of the mean size) in rev-vdW-DF2, 0.50 (55%) in r²SCAN+rVV10, 0.35 (39%) in optB88-vdW and 0.16 (18%) in RPBE. On average rev-vdW-DF2 put the 7 from the gas 0.56 eV (77%) too low, the 5 splittings on the surface 0.29 eV (31%) too low and the 3 recombinations 0.28 eV (22%) too high. In rev-vdW-DF2, 29 differences between them of over 0.2 eV (0.87 on average) were 58% off, and 86% had the right sign. So rev-vdW-DF2 missed our pass mark (0.2 eV and 25%, with differences under 50% off and 85% right in sign). RPBE met it. Trends between faces are barely tested. No measured case had a halogen, a precursor or a large ligand, or was on Mo or a silicide.", "In all 26 whole reactions that were checked against tabulated enthalpies (of metal halides, carbonyls and RuO₄), all four methods put the way from the gaseous precursor to the film too far uphill, by a mean 1.6 to 1.9 eV a molecule (47% to 57% of the mean size). Their spread doesn't show this error, and how it's shared among the steps is unknown.", "A random 162 steps were searched again on PET-MAD alone, about three times as hard and from another seed. In rev-vdW-DF2 its top was over 0.1 eV lower (about 14% of a typical barrier) in 24, and that much higher in 11. Only 10 of the lower ones were converged saddles that lead to the products, and those were at most 0.5 eV lower.", "As a test of the program alone, VASP made r²SCAN+rVV10 single points on the same structures for 1099 steps of smaller fragments without spin. Its barriers differed from our DFT code's by a mean 0.004 eV (0.6% of their mean size), and by at most 0.03."], "outcome": "The top is a saddle that was converged on DFT's forces, with a negative curvature along its mode. DFT relaxations from its two sides gave the structures before and after it. Those could stop at 0.05 eV/Å, so either may be a shelf and no true minimum.", "top_above_the_reactants_eV": {"rev-vdW-DF2": 1.08, "r²SCAN+rVV10": 1.49, "optB88-vdW": 1.04, "RPBE": 1.15, "range": "0.45 eV, 38% of their mean size (0.45 eV without RPBE)"}, "top_above_the_free_molecule_eV": {"rev-vdW-DF2": -1.64, "r²SCAN+rVV10": -1.54, "optB88-vdW": -1.75, "RPBE": -0.99, "range": "0.76 eV, 51% of their mean size (0.21 eV without RPBE)", "signs": "agree"}, "reaction_energy_eV": {"rev-vdW-DF2": 0.65, "r²SCAN+rVV10": 1.05, "optB88-vdW": 0.61, "RPBE": 0.63, "range": "0.44 eV, 60% of their mean size (0.44 eV without RPBE)", "signs": "agree"}, "rates": {"about": "By transition-state theory, at kT/h over the highest in free energy of the top and the two sides, with no tunnelling, diffusion or count of equivalent paths. Where two fragments meet, a constant is per site, and is to be multiplied by both coverages. The adsorbate's atoms vibrate harmonically on a rigid slab, with imaginary modes and those under 50 cm⁻¹ raised to that, which understates the entropy of what is loosely bound.", "°C": [200, 300, 400], "forward": {"rev-vdW-DF2_zero_point_change_to_the_top_eV": -0.06, "rev-vdW-DF2_prefactor_over_the_top_at_300_°C_per_s": "9.5e+12", "log10_rate_constant_per_s": {"rev-vdW-DF2": [2.0, 4.0, 5.3], "r²SCAN+rVV10": [-2.3, 0.4, 2.3], "optB88-vdW": [2.4, 4.3, 5.7], "RPBE": [1.3, 3.4, 4.9], "range": [4.7, 3.9, 3.4], "range_without_RPBE": [4.7, 3.9, 3.4]}}, "backward": {"rev-vdW-DF2_zero_point_change_to_the_top_eV": -0.01, "rev-vdW-DF2_prefactor_over_the_top_at_300_°C_per_s": "1.7e+12", "log10_rate_constant_per_s": {"rev-vdW-DF2": [7.7, 8.5, 9.0], "r²SCAN+rVV10": [7.7, 8.5, 9.0], "optB88-vdW": [7.7, 8.5, 9.0], "RPBE": [6.8, 7.7, 8.4], "range": [0.9, 0.8, 0.6], "range_without_RPBE": [0.0, 0.0, 0.0]}}, "from_the_gas": {"about": "Of an ideal gas that is trapped at every collision, and then either leaves or takes this step, on 15 sites a nm².", "collisions_per_site_and_s_at_10_Pa": [8800.0, 8000.0, 7400.0], "log10_chance_per_collision": {"rev-vdW-DF2": [0.0, 0.0, 0.0], "r²SCAN+rVV10": [0.0, 0.0, 0.0], "optB88-vdW": [0.0, 0.0, 0.0], "RPBE": [0.0, 0.0, 0.0], "range": [0.0, 0.0, 0.0], "range_without_RPBE": [0.0, 0.0, 0.0]}}}, "in_rev-vdW-DF2": {"apart": {"AlF3*": "Al to 4 Al and 1 Ru; F to 1 Al (×2)", "AlF2*": "Al to 4 Al; F to 1 Al (×2)", "F*": "F to 1 Al"}, "along_the_path": {"before": {"eV_against_the_top_on_the_structures_mesh": -0.96, "parting_Al1–F4_Å": 1.76, "bonded": "Al to 4 Al and 1 Ru; F to 1 Al (×3)"}, "top": {"eV_against_the_top_on_the_structures_mesh": 0.0, "parting_Al1–F4_Å": 3.37, "bonded": "Al to 4 Al; F to 1 Al (×2); F to 2 Al"}, "after": {"eV_against_the_top_on_the_structures_mesh": -0.02, "parting_Al1–F4_Å": 3.63, "bonded": "Al to 4 Al; F to 1 Al (×2); F to 2 Al"}}, "at_the_top": {"bonds_to_the_slab_Å": {"Al1–Al(s)": [2.79, 2.9, 3.07, 3.16], "F2–Al(s)": [1.85], "F3–Al(s)": [1.87], "F4–Al(s)": [1.83, 2.23]}, "own_bonds_Å": {"Al1–F2": 1.87, "Al1–F3": 1.9}, "bader_charge_e": -2.0, "bader_charges_e": {"Al1": 0.9, "F2": -0.98, "F3": -0.97, "F4": -0.95}, "work_function_eV": {"clean": 3.36, "with_it": 4.06}, "largest_move_of_a_slab_atom_Å": 0.15, "wavenumbers_cm-1": "91i 105 117 139 147 156 249 313 338 391 401 429", "structure_Å": "Al1 0.00 0.00 2.15; F2 0.13 -1.86 1.94; F3 -1.88 -0.17 1.96; F4 -1.62 2.89 1.55; Al(s) 1.83 0.57 0.13; Al(s) -2.31 -0.29 0.14; Al(s) 0.20 -2.03 0.10; Al(s) -0.71 2.28 0.09; Al(s) -3.02 3.78 0.06"}}, "notes": ["No barrier was sought between the gas and its adsorbed state."], "run_times": ["a search for a fragment's poses with the learned potential PET-MAD (88 atoms): 272 s on 16 vCPUs (AMD EPYC).", "a search for a step's saddles with the learned potential PET-MAD (88 atoms): 461 s on 16 vCPUs (AMD EPYC).", "rev-vdW-DF2 search for a saddle and its ends in our DFT code, with the learned potential PET-MAD choosing the steps, 2 runs (88 atoms): 541 to 2,277 s each on 16 vCPUs (Intel Xeon).", "rev-vdW-DF2 relaxation of a slab in our DFT code (84 atoms): 28 s on 16 vCPUs (AMD EPYC).", "rev-vdW-DF2 single point on a slab in our DFT code, with a search for lower electronic states, 3 runs (84 to 88 atoms): 19 to 429 s each on 16 vCPUs (AMD EPYC, Intel Xeon).", "r²SCAN+rVV10 single point on a slab in our DFT code, with a search for lower electronic states, 2 runs (84 to 88 atoms): 89 to 195 s each on 16 vCPUs (AMD EPYC, Intel Xeon).", "optB88-vdW single point on a slab in our DFT code, with a search for lower electronic states, 2 runs (84 to 88 atoms): 42 to 101 s each on 16 vCPUs (AMD EPYC, Intel Xeon).", "RPBE single point on a slab in our DFT code, with a search for lower electronic states, 2 runs (84 to 88 atoms): 21 to 27 s each on 16 vCPUs (AMD EPYC).", "searches for saddles and their ends with a learned potential, and not DFT (88 atoms): 30 s on one shared H100.", "rev-vdW-DF2 force constants of an adsorbate by finite differences in our DFT code (88 atoms): 440 s on 16 vCPUs (Intel Xeon)."]}